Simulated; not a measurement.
{"formula": "Ni2PdSb6", "space_group": "P-31m", "property": "optical response and colour of a metal", "method": {"name": "r²SCAN", "program": "dft", "known_error": "In our tests on 21 metals, its reflectance near 633 nm missed the measured one by 4 percentage points in the median, but by 19 to 28 in copper, TiN and AuAl₂, and in an earlier test by 38 in VN."}, "notes": ["The spectrum is that of independent particles, without local fields or spin–orbit coupling. The free electrons' damping isn't calculated, but taken as 0.1 eV. The transitions between bands are smeared by 0.1 eV, and their lifetimes, which would smooth peaks and dips, are left out.", "A reflectance is a flat surface's at normal incidence, and the colour is that of its mirror reflection in daylight. They and ε are means over polarisations. The film is free-standing and has that mean ε, and the sunlight is AM1.5G. The sphere is far smaller than the wavelength, and a value for a range is a mean over photon energy.", "The lowest plasmon is taken as the first energy at which ε₁ rises through zero with an ε₂ under 2, or under 5 if that zero is sharp. The strongest peak of energy loss can lie far higher. Over 8 eV ε₁ often grazes zero, so the plasmon can be many eV wide, and another zero could have counted. Its energy hasn't been tested against measurement."], "values": {"unscreened_plasma_energy_of_free_electrons_eV": 3.67, "least_unscreened_plasma_energy_over_polarisations_eV": 3.3, "polarisation_of_plasmon_and_onset": "along c", "lowest_plasmon_eV": 16.24, "interband_onset_eV": null, "reflectance_percent": {"450 nm": 67, "550 nm": 68, "633 nm": 65, "650 nm": 64}, "permittivity_at_633_nm": {"ε1": -3.4, "ε2": 38}, "interband_ε2": {"0.5 eV": 38, "0.75 eV": 46, "1 eV": 47, "1.25 eV": 46, "1.5 eV": 44, "2 eV": 37, "3 eV": 16, "5 eV": 5.7}, "plasmonic_quality_−ε1/ε2_at_633_nm": 0.09, "colour_CIELAB": {"L*": 86, "a*": -2, "b*": 0, "C*": 2}, "sunlight_absorbed_by_an_opaque_piece_percent": 35, "daylight_through_a_10_nm_film_percent": 11, "width_of_hyperbolic_range_eV": 0.0, "absorption_of_a_small_sphere_in_water_um2_per_um3": {"400 to 700 nm": 9.9, "700 to 1350 nm": 3.1}, "mean_interband_ε2_from_800_to_2500_nm": 45}, "structure": {"cell": {"a": 6.706, "c": 5.11}, "sites": [["Ni", "2c", "1/3", "2/3", 0], ["Pd", "1b", 0, 0, 0.5], ["Sb", "6k", 0.363, 0, 0.2648]], "relaxed_in": "r²SCAN", "starting_structure": "a calculated one from the Alexandria database"}, "ground_state": {"method": "r²SCAN", "program": "dft", "energy_above_hull_meV_per_atom": 20, "magnetic_order": "none"}, "notes_on_the_results": {"notes": ["The free electrons' plasma energy is 3.67 eV (3.3 across c and 4.3 along c). The plasmon is given for light polarised along c, where the crystal conducts best. That polarisation's ε₁ first rises through zero at 0.67 eV, but with an ε₂ of 42 that is too damped to count as a plasmon. The lowest zero that is sharp, or has little loss, is the plasmon at 16.24 eV.", "Up to 8 eV, the mean ε₂ of the transitions between bands has a local peak of 48 at 0.9 eV. For light polarised along c, the ε₂ of the transitions between bands is already over 1 at 0.3 eV, the lowest energy that is looked at, so no onset is given. A clear window, in which it stays under 1 just above the plasmon, is looked for only where the plasmon lies under 5 eV.", "At 633 nm, by axis, ε is −8.6 + 41i across c and 7.1 + 32i along c. Depending on the polarisation, it reflects 68% across c and 58% along c, a contrast of 10 points.", "The absorption of a small sphere of it in water has no strong, clear peak between 0.5 and 5 eV, but rises to 91 μm² per μm³ by 5 eV. The sphere's plasmon needs ε₁ near −3.5 and a small ε₂.", "From 1.78 eV to 2.25 eV, ε₁ is negative for one polarisation and positive for another, and that is the widest of several such stretches. But to count as hyperbolic it has to be larger in size than ε₂ in both, and no such range is 0.05 eV wide. Within that stretch it comes nearest at 2.00 eV, where ε is −9.6 + 39i across c and 7.3 + 33i along c."]}, "run_times": {"this_property": ["r²SCAN single point with independent-particle optics (9 atoms, 324 k-points, 145 bands, k·p interpolation between the k-points): 2.1 min on 4 vCPUs (AMD EPYC)."]}}